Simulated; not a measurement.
{"formula": "Zn2SnO4", "space_group": "Imma", "property": "elastic stiffness", "method": {"name": "r²SCAN, from the stresses under strains of about 1% with the atoms relaxed, at 0 K", "program": "dft", "known_error": "In our tests of r²SCAN on semiconductors and insulators without moments, the bulk modulus was typically 6% from the measured one (167 crystals), and the shear modulus 4%, mostly too high (57)."}, "notes": ["The constants are the independent ones, in Voigt's notation, with x along a and y in the plane of a and b.", "The first three moduli are a polycrystal's, as Hill's means of Reuss's and Voigt's bounds, and they give the sound speeds and the Debye temperature. The hydrostatic bulk modulus is a single crystal's, in the limit of zero pressure. The minimum conductivity is Cahill's estimate of what vibrations alone would carry in the same solid fully disordered, at high temperature, and isn't the crystal's.", "An elastically stable crystal can still have unstable vibrations.", "The values leave out spin–orbit coupling.", "The remaining notes are on the crystal's structure and ground state.", "The gap of an oxide of Zn, Cd, In or tetravalent Sn in r²SCAN is often half the real one."], "caution": "The crystal's structure or ground state is in some doubt; see the notes after the results.", "structure": {"cell": {"a": 5.996, "b": 6.236, "c": 8.672}, "sites": [["Zn", "4c", 0.25, 0.25, 0.25], ["Zn", "4e", 0, 0.25, 0.641], ["Sn", "4a", 0, 0, 0], ["O", "8h", 0, 0.0168, 0.2348], ["O", "8i", 0.2332, 0.25, 0.0008]], "relaxed_in": "r²SCAN", "starting_structure": "a calculated one from the Materials Project"}, "values": {"bulk_modulus_GPa": 163, "shear_modulus_GPa": 65.2, "young_modulus_GPa": 173, "poisson_ratio": 0.32, "elastically_stable": true, "elastic_constants_GPa": {"C11": 234, "C12": 93.7, "C13": 131, "C22": 316, "C23": 134, "C33": 213, "C44": 92.0, "C55": 76.4, "C66": 43.3}, "density_g_per_cm3": 6.42, "hydrostatic_bulk_modulus_GPa": 162, "bulk_modulus_bounds_GPa": [162, 165], "shear_modulus_bounds_GPa": [61.1, 69.3], "universal_anisotropy_index": 0.69, "bulk_over_shear_modulus": 2.51, "young_moduli_along_x_y_z_GPa": [153, 231, 116], "linear_compressibilities_along_x_y_z_per_TPa": [2.4, 1.49, 2.28], "longitudinal_sound_speed_km_per_s": 6.24, "transverse_sound_speed_km_per_s": 3.19, "mean_sound_speed_km_per_s": 3.57, "debye_temperature_K": 470, "minimum_lattice_thermal_conductivity_W_per_m_K": 1.4}, "measured": ["Measured on Zn2SnO4 (inverse cubic spinel, Fd-3m): bulk modulus 150 GPa (300 K, high-pressure synchrotron powder XRD).", "Measured on Zn2SnO4 (spinel, Fd-3m): density 6.393 g/cm³ (X-ray density)."], "ground_state": {"method": "r²SCAN", "program": "dft", "energy_above_hull_meV_per_atom": 19, "magnetic_order": "none"}, "notes_on_the_results": {"notes": ["The remaining notes are on the crystal's structure and ground state.", "Learned potentials relaxed some other structures of this formula and put them higher, and DFT didn't calculate them, so one may still be lower."]}, "run_times": {"this_property": ["r²SCAN relaxation in a fixed cell for the elastic constants, 7 runs (14 atoms, 5×5×5 k-mesh): from 4 s (2 steps) to 14 s (4 steps) on 16 vCPUs, summing to 70 s."]}}